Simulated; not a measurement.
{"formula": "Sr2CoF6", "space_group": "P2_1/c", "property": "magnetic ground state among collinear orders", "method": {"name": "r²SCAN+U (U = 2.3 eV on Co)", "program": "dft", "known_error": "On oxides and halides with a U in our tests, it told rightly whether a magnet has a net moment or is an antiferromagnet in 158 of 184, missed measured ordered moments by 0.3 μB on average, and gave an order to 10 of 11 that really have none. Its competing phases and elements may have used one too. Put on one zero, their energies agreed within 0.13 meV per atom in nine of ten, but about one magnetic run in fifty ended in another state."}, "notes": ["The moments are spins alone, and a site's is that within a sphere whose radius is about 0.4 of its atom's shortest bond.", "A label such as F1 counts that element's sites, in the structure's order.", "In our tests on five chlorides and bromides, the gap in r²SCAN with a U was up to 1.5 eV too narrow. We have tested no fluoride, whose gap may be several eV too narrow."], "caution": "Some of these results are doubtful; see the notes after them.", "structure": {"cell": {"a": 5.308, "b": 6.546, "c": 8.975, "beta": 121.91}, "sites": [["Sr", "4e", 0.2831, 0.1047, 0.7388], ["Co", "2a", 0, 0, 0], ["F", "4e", 0.1348, 0.0434, 0.251], ["F", "4e", 0.1964, 0.7148, 0.0627], ["F", "4e", 0.372, 0.1499, 0.0513]], "relaxed_in": "r²SCAN+U (U = 2.3 eV on Co)", "starting_structure": "a calculated one from the Alexandria database"}, "values": {"magnetic_order": "ferromagnetic", "kind_of_order_is_decided_in_this_method": false, "net_moment_μB_per_formula_unit": 3.0, "magnetisation_T": 0.26, "site_moments_μB": {"Co": 2.61, "F1": 0.04, "F2": 0.03, "F3": 0.03}, "list_of_orders": [{"order": "spins opposed in none of the Co–Co pairs at 5.31 Å, all at 5.55 Å and none at 6.55 Å", "energy_meV_per_magnetic_atom": -0.1}, {"order": "spins opposed in none of the Co–Co pairs at 5.31 Å, half at 5.55 Å and none at 6.55 Å", "energy_meV_per_magnetic_atom": 0.0}, {"order": "spins opposed in none of the Co–Co pairs at 5.31 Å, half at 5.55 Å and all at 6.55 Å", "energy_meV_per_magnetic_atom": 0.0}, {"order": "parallel spins", "energy_meV_per_magnetic_atom": 0}, {"order": "spins opposed in all of the Co–Co pairs at 5.31 Å, all at 5.55 Å and none at 6.55 Å", "energy_meV_per_magnetic_atom": 0.0}]}, "ground_state": {"method": "r²SCAN+U", "program": "dft", "energy_above_hull_meV_per_atom": 54}, "notes_on_the_results": {"notes": ["By their coarse meshes of k-points, the list's energies can be several meV off.", "The lowest orders that were compared lie within 1 meV per magnetic atom of each other, so in this method the crystal would order only below about 10 K, if at all, unless other pairs of spins couple more strongly.", "The magnetic order is undecided, since the lowest states are too close to rank with confidence. One of them has opposed spins and no net moment, and the values are for another.", "No state is clearly lower than this one, of those found from nine collinear starts. The list's distances and energies, per Co, are from rougher runs with fewer k-points, on the structure relaxed from parallel spins. With the full k-points, and relaxed only where that promised a gain, the best other state lies 0.1 meV per Co lower. That is so slight that parallel spins are shown by convention. The list leaves out further states, from 0.0 up.", "The electrons with a U may settle in several states, and this is the lowest that a search found in this cell."]}}